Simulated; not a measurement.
{"formula": "Pb2GdTaO6", "space_group": "C2/m", "property": "effective masses", "method": {"name": "r²SCAN without spin–orbit coupling or phonons, as the bare bands' conductivity masses, averaged over each edge's carriers at 300 K", "program": "The DFT code and BoltzTraP2 26.3.1", "known_error": "We have no test on magnets, whose masses depend strongly on the functional."}, "notes": ["A carrier's mass is the harmonic mean over directions.", "The distance to the next band is the least at one k-point, among the states within 0.1 eV of the edge.", "A density-of-states mass is that of one band with both spins which would hold as many carriers.", "Spin–orbit coupling on its heavy atoms can change the masses markedly.", "The moments are held in their order, which a real crystal may have lost at 300 K. Another order, even of nearly the same energy, can halve or double a heavy mass.", "Coordinates of k are in the reciprocal axes of the conventional cell.", "The remaining notes are on the crystal's structure and ground state.", "The gap in r²SCAN is typically 20 to 30% too narrow, by our tests.", "With spin–orbit coupling a gap in r²SCAN is usually too narrow, so it needn't be nearer the real one than the gap without.", "r²SCAN can choose the wrong magnetic order, or give one to a crystal that really has none."], "caution": "The crystal's structure or ground state is in some doubt; see the notes after the results.", "values": {"electron_mass_mₑ": 0.37, "electron_masses_by_direction_mₑ": {"normal to the bc plane": 0.25, "along b": 0.41, "along c": 0.57}, "electron_density_of_states_mass_mₑ": 0.29, "effective_density_of_conduction_states_at_300_K_per_cm3": 3.9e+18, "conduction_bottom_at": "zone-boundary point k = (1, 0, 0)", "distance_to_the_next_conduction_band_of_its_spin_eV": 1.35, "distance_to_the_conduction_bottom_of_the_other_spin_eV": 0.03, "hole_mass_mₑ": 0.93, "hole_masses_by_direction_mₑ": {"along b": 0.85, "at 8° from c": 0.92, "at 8° from the normal to the bc plane": 1.0}, "hole_density_of_states_mass_mₑ": 1.2, "effective_density_of_valence_states_at_300_K_per_cm3": 3.2e+19, "valence_top_at": "zone-boundary point k = (0.5, 0.5, −0.5)", "distance_to_the_next_valence_band_of_its_spin_eV": 0.56, "distance_to_the_valence_top_of_the_other_spin_eV": 0.02}, "structure": {"cell": {"a": 10.061, "b": 5.882, "c": 6.027, "beta": 124.7}, "sites": [["Pb", "4i", 0.2446, 0, 0.716], ["Gd", "2a", 0, 0, 0], ["Ta", "2d", 0, 0.5, 0.5], ["O", "4i", 0.2714, 0, 0.187], ["O", "8j", 0.0557, 0.2607, 0.3273]], "relaxed_in": "r²SCAN", "starting_structure": "a calculated one from the Open Quantum Materials Database"}, "ground_state": {"method": "r²SCAN", "program": "dft", "energy_above_hull_meV_per_atom": 69, "magnetic_order": "ferromagnetic", "kind_of_order_is_decided_in_this_method": false}, "notes_on_the_results": {"notes": ["The remaining notes are on the crystal's structure and ground state.", "The magnetic order is undecided, since the lowest states are too close to rank with confidence."]}, "run_times": {"this_property": ["r²SCAN single point with band energies, 5 runs (10 atoms, 294 k-points, spin-polarised): from 12 s (bands at 100 k-points) to 64 s (bands at 320 k-points) on 16 vCPUs (Intel Xeon), summing to 2.2 min.", "BoltzTraP2, band interpolation and Boltzmann transport (10 atoms, 6 bands, 601 irreducible k-points): 6 s on 4 vCPUs (AMD EPYC).", "Together these used 36 vCPU-minutes."]}}